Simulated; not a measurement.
{"formula": "C9H20N2O4", "space_group": "P2_1", "property": "band gap", "method": {"name": "HSE06, without phonons or spin–orbit coupling, but for the values that name the coupling", "program": "dft", "known_error": "In our tests on crystals of molecules or rare-gas atoms, HSE06's gap was 2 to 4.6 eV narrower than our G₀W₀'s and 3.8 narrower than one measured band gap, though 0.3 above one edge of absorption."}, "notes": ["HSE06's band edges were sought on its k-mesh, at points where the ground state's bands lie at or near their edges, and where its own levels pointed to a narrower gap. So a place that symmetry doesn't fix is usually taken from those bands, and is only rough.", "Coordinates of k are in the reciprocal axes of the conventional cell."], "structure": {"cell": {"a": 9.842, "b": 4.68, "c": 12.6, "beta": 108.83}, "sites": [["C", "2a", 0.0096, 0.0232, 0.1281], ["C", "2a", 0.0487, 0.5699, 0.6897], ["C", "2a", 0.0699, 0.6898, 0.8066], ["C", "2a", 0.1343, 0.7514, 0.6332], ["C", "2a", 0.3108, 0.5662, 0.102], ["C", "2a", 0.3621, 0.5, 0.3527], ["C", "2a", 0.428, 0.1808, 0.8522], ["C", "2a", 0.457, 0.6772, 0.3021], ["C", "2a", 0.4586, 0.5448, 0.1907], ["H", "2a", 0.0066, 0.6204, 0.9538], ["H", "2a", 0.0285, 0.3027, 0.8855], ["H", "2a", 0.0338, 0.9123, 0.7971], ["H", "2a", 0.0834, 0.3481, 0.6928], ["H", "2a", 0.1111, 0.0485, 0.4633], ["H", "2a", 0.1249, 1.0159, 0.1725], ["H", "2a", 0.1512, 0.2747, 0.3708], ["H", "2a", 0.1622, 0.9144, 0.3578], ["H", "2a", 0.1853, 0.6911, 0.8519], ["H", "2a", 0.2263, 0.48, 0.1314], ["H", "2a", 0.284, 0.7895, 0.0783], ["H", "2a", 0.3097, 0.4499, 0.0265], ["H", "2a", 0.3191, 0.1499, 0.7948], ["H", "2a", 0.3354, 0.3456, 0.6328], ["H", "2a", 0.3456, -0.0158, 0.6174], ["H", "2a", 0.4001, 0.2144, 0.5348], ["H", "2a", 0.4186, 0.8974, 0.2905], ["H", "2a", 0.4332, 0.0848, 0.9326], ["H", "2a", 0.446, 0.4108, 0.865], ["H", "2a", 0.4865, 0.3189, 0.208], ["O", "2a", 0.0742, 0.9708, 0.5824], ["O", "2a", 0.2337, 0.5783, 0.3335], ["O", "2a", 0.2622, 0.6775, 0.647], ["O", "2a", 0.4189, 0.282, 0.4068], ["N", "2a", 0.1055, 0.0784, 0.3796], ["N", "2a", 0.3956, 0.1804, 0.6155]], "relaxed_in": "r²SCAN+rVV10", "starting_structure": "a measured one from the Crystallography Open Database"}, "values": {"band_gap_eV": 6.75, "gap_type": "indirect", "valence_top_at": "near k = (0.01, 0.45, −0.02)", "conduction_bottom_at": "zone-boundary point k = (0.5, 0, 0)", "least_direct_gap_eV": 6.8, "least_direct_gap_at": "zone-boundary point k = (0.5, 0, 0)", "band_gap_with_spin_orbit_eV": 6.75}, "ground_state": {"method": "r²SCAN+rVV10", "program": "dft", "energy_above_hull_meV_per_atom": 71, "band_gap_eV": 5.45, "magnetic_order": "none"}, "notes_on_the_results": {"notes": ["Spin–orbit coupling doesn't change the gap in r²SCAN on this structure, and so is taken not to change HSE06's."]}, "run_times": {"this_property": ["HSE06 single point with band energies (70 atoms, 12 k-points, bands at 8 k-points): 79 s on 16 vCPUs (Intel Xeon).", "r²SCAN single point, 2 runs (70 atoms): 16 s (18 k-points) and 27 s (70 k-points) on 16 vCPUs (Intel Xeon).", "r²SCAN single point with band energies, 2 runs (70 atoms, 18 k-points): 24 s (bands at 25 k-points) and 56 s (bands at 73 k-points) on 16 vCPUs (Intel Xeon).", "r²SCAN+SOC single point with band energies (70 atoms, 18 k-points, with a search for the band edges over many further k-points): 3.6 min on 16 vCPUs (Intel Xeon).", "Together these used 1.8 vCPU-hours.", "Of these, the runs added for a study of the band edges with spin–orbit coupling (methods run: r²SCAN, r²SCAN+SOC) used 90 vCPU-minutes.", "A calculation may also rest on runs that weren't added for it."]}}